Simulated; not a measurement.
{"formula": "LaBO3", "space_group": "P2_1/m", "property": "elastic stiffness", "method": {"name": "r²SCAN, from the stresses under strains of about 1% with the atoms relaxed, at 0 K", "program": "dft", "known_error": "In our tests of r²SCAN on semiconductors and insulators without moments, the bulk modulus was typically 6% from the measured one (167 crystals), and the shear modulus 4%, mostly too high (57)."}, "notes": ["The constants are the independent ones, in Voigt's notation, with x along a and y in the plane of a and b.", "The first three moduli are a polycrystal's, as Hill's means of Reuss's and Voigt's bounds, and they give the sound speeds and the Debye temperature. The hydrostatic bulk modulus is a single crystal's, in the limit of zero pressure. The minimum conductivity is Cahill's estimate of what vibrations alone would carry in the same solid fully disordered, at high temperature, and isn't the crystal's.", "An elastically stable crystal can still have unstable vibrations.", "The remaining notes are on the crystal's structure and ground state.", "A real form can lie above another if it is made at high pressure or temperature. DFT can also misrank two forms, as r²SCAN puts rutile above anatase, and hcp Co above bcc.", "The gap in r²SCAN is typically 20 to 30% too narrow, by our tests."], "structure": {"cell": {"a": 4.188, "b": 5.09, "c": 6.339, "beta": 107.87}, "sites": [["La", "2e", 0.12, 0.25, 0.2756], ["B", "2e", 0.4974, 0.25, 0.753], ["O", "2e", 0.8264, 0.25, 0.8836], ["O", "4f", 0.3421, 0.0173, 0.6721]], "relaxed_in": "r²SCAN", "starting_structure": "a measured one from the Crystallography Open Database"}, "values": {"bulk_modulus_GPa": 111, "shear_modulus_GPa": 44.9, "young_modulus_GPa": 119, "poisson_ratio": 0.32, "elastically_stable": true, "elastic_constants_GPa": {"C11": 201, "C12": 98.7, "C13": 97.9, "C22": 249, "C23": 49.3, "C33": 158, "C44": 26.5, "C55": 39.2, "C66": 65.9, "C15": 24.8, "C25": 11.1, "C35": 33.3, "C46": 9.1}, "density_g_per_cm3": 5.11, "hydrostatic_bulk_modulus_GPa": 98.8, "bulk_modulus_bounds_GPa": [98.8, 122], "shear_modulus_bounds_GPa": [39.3, 50.4], "universal_anisotropy_index": 1.6, "bulk_over_shear_modulus": 2.46, "young_moduli_along_x_y_z_GPa": [120, 200, 97.8], "linear_compressibilities_along_x_y_z_per_TPa": [1.72, 2.47, 5.93], "longitudinal_sound_speed_km_per_s": 5.78, "transverse_sound_speed_km_per_s": 2.96, "mean_sound_speed_km_per_s": 3.32, "debye_temperature_K": 422, "minimum_lattice_thermal_conductivity_W_per_m_K": 1.2}, "measured": ["Measured: density 5.12 g/cm³ (high-temperature monoclinic, X-ray density).", "Measured: density 5.06 g/cm³ (high-temperature monoclinic, directly measured density)."], "ground_state": {"method": "r²SCAN", "program": "dft", "energy_above_hull_meV_per_atom": 16, "magnetic_order": "none"}, "notes_on_the_results": {"notes": ["The remaining notes are on the crystal's structure and ground state.", "The crystal lies 16 meV per atom above another structure of this formula, a measured one (COD 2208746) in space group Pnma."]}, "run_times": {"this_property": ["r²SCAN relaxation in a fixed cell for the elastic constants, 9 runs (10 atoms, 144 k-points): from 8 s (3 steps) to 15 s (5 steps) on 16 vCPUs (AMD EPYC), summing to 1.8 min."]}}